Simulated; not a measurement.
{"formula": "CuNb13O33", "space_group": "C2/m", "property": "large polarons", "method": {"name": "r²SCAN, by Fröhlich's model and Feynman's solution of it, from the band masses, the Born charges and the vibrations at Γ", "program": "dft", "known_error": "In our tests on six simple semiconductors and halides, the electrons' coupling lay within 20% of the value that follows from measurements in five (listed by Devreese, arXiv:cond-mat/0004497) and was half of it in CuCl (whose measured phonon we took from memory), and holes, edges of d or f bands and compounds of Pb, Bi or Po weren't tested."}, "notes": ["The remaining notes are on the crystal's structure and ground state.", "r²SCAN binds monovalent Cu in oxides too weakly against divalent Cu and the metal, by about 0.1 eV for each Cu atom in our test against measurement. So it makes Cu₂O unstable against CuO and Cu, though the real one is stable.", "r²SCAN puts Cu's and Ag's filled d levels too high, so such a compound's gap is typically 0.8 to 1.5 eV too narrow, and can close."], "caution": "Some of these results are doubtful; see the notes after them.", "structure": {"cell": {"a": 22.619, "b": 3.811, "c": 15.502, "beta": 91.55}, "sites": [["Cu", "2a", 0, 0, 0], ["Nb", "2c", 0, 0, 0.5], ["Nb", "4i", 0.0694, 0, 0.7285], ["Nb", "4i", 0.088, 0, 0.1805], ["Nb", "4i", 0.1389, 0, 0.9665], ["Nb", "4i", 0.156, 0, 0.4082], ["Nb", "4i", 0.2242, 0, 0.6384], ["Nb", "4i", 0.2927, 0, 0.8726], ["O", "2d", 0, 0.5, 0.5], ["O", "4i", 0.0125, 0, 0.2116], ["O", "4i", 0.0345, 0, 0.6198], ["O", "4i", 0.0731, 0, 0.0486], ["O", "4i", 0.0825, 0, 0.4531], ["O", "4i", 0.102, 0, 0.8649], ["O", "4i", 0.129, 0, 0.2896], ["O", "4i", 0.1526, 0, 0.6931], ["O", "4i", 0.1821, 0, 0.113], ["O", "4i", 0.1959, 0, 0.5267], ["O", "4i", 0.2235, 0, 0.9307], ["O", "4i", 0.2512, 0, 0.3624], ["O", "4i", 0.2664, 0, 0.7637], ["O", "4i", 0.3201, 0, 0.5989], ["O", "4i", 0.3456, 0, 0.0028], ["O", "4i", 0.3884, 0, 0.8336], ["O", "4i", 0.4294, 0, 0.2536]], "relaxed_in": "r²SCAN", "starting_structure": "a measured one from the Crystallography Open Database"}, "values": {"electron_frohlich_coupling": null, "electron_polaron_binding_meV": null, "electron_polaron_mass_m_e": null, "hole_frohlich_coupling": null, "hole_polaron_binding_meV": null, "hole_polaron_mass_m_e": null, "mean_longitudinal_polar_phonon_meV": null}, "ground_state": {"method": "r²SCAN", "program": "dft", "energy_above_hull_meV_per_atom": 3, "magnetic_order": "none"}, "notes_on_the_results": {"notes": ["A vibration at Γ is imaginary, at 131i cm⁻¹, so the crystal would distort. That vibration's kinetic energy is 82% Nb and 18% O. The model can't be solved with that vibration. ε∞, which doesn't depend on the vibrations, is 5.14."]}, "run_times": {"this_property": ["r²SCAN DFPT Γ-point phonons, permittivity and Born charges with their ground state (47 atoms, 40 k-points, further k-points of its own for the field's response): 9.4 min on 16 vCPUs (AMD EPYC).", "r²SCAN single point with band energies, 2 runs (47 atoms, 20 k-points): 62 s (bands at 105 k-points) and 89 s (bands at 189 k-points) on 16 vCPUs (AMD EPYC).", "Together these used 3.2 vCPU-hours."]}}